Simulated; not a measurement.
{"formula": "UH4C8O6", "space_group": "P-1", "property": "lattice thermal conductivity", "of": {"temperature_K": 300}, "method": {"name": "the phonons' Boltzmann equation with three-phonon, four-phonon and isotope scattering, and wave-like tunnelling between branches, on forces from r²SCAN+rVV10", "program": "The DFT code, phono3py 4.13 and FourPhonon 1.3, with our own scripts for the force constants", "known_error": "Our test against measurement left out runs that failed such a check."}, "notes": ["An element's sites are numbered in the order in which the structure lists them.", "Wavevectors q are in the reciprocal axes of the conventional cell.", "The vibrations are calculated without spin–orbit coupling, which can shift them with such heavy atoms.", "The remaining notes are on the crystal's structure and ground state.", "The gap in r²SCAN+rVV10 is typically 20 to 30% too narrow, by our tests.", "With spin–orbit coupling a gap in r²SCAN+rVV10 is usually too narrow, so it needn't be nearer the real one than the gap without."], "caution": "Some of these results are doubtful; see the notes after them.", "structure": {"cell": {"a": 5.04, "b": 5.535, "c": 8.326, "alpha": 90.61, "beta": 86.69, "gamma": 69.89}, "sites": [["U", "1a", 0, 0, 0], ["H", "2i", 0.2189, 0.2105, 0.4947], ["H", "2i", 0.285, 0.4395, 0.2493], ["C", "2i", 0.3413, 0.3374, 0.4958], ["C", "2i", 0.3772, 0.4661, 0.3594], ["C", "2i", 0.4235, 0.237, 0.7838], ["C", "2i", 0.4642, 0.371, 0.6366], ["O", "2i", 0.0092, 0.7335, 0.8762], ["O", "2i", 0.238, 0.1309, 0.789], ["O", "2i", 0.4226, 0.7674, 0.1]], "relaxed_in": "r²SCAN+rVV10", "starting_structure": "a measured one from the Crystallography Open Database"}, "values": {"conductivity_W_per_m_K": null}, "ground_state": {"method": "r²SCAN+rVV10", "program": "dft", "energy_above_hull_meV_per_atom": 165, "magnetic_order": "none"}, "notes_on_the_results": {"notes": ["The conductivity isn't settled, since much of the heat would pass by tunnelling between modes, which this method overestimates in a crystal of weakly bound layers, chains or molecules.", "The solution itself came to 2.36 W/(m K), as a mean over directions. That and the figures below may be far off, and count as no values. The force constants were fitted to the forces in 142 randomly displaced supercells, with Born charges found by perturbation theory with r²SCAN.", "By direction, the solution came to 2.18 W/(m K) along a, 2.66 along b and 2.99 along c, and its principal values are 0.72, 1.55 and 4.81. The lowest lies 32° from the normal to a and c. Across weak bonds the value is the least sure: in three layered crystals, other random supercells moved it by 11 to 24%, and the ratio of the best direction to the worst by up to 37%.", "The heat capacity is 1.70 MJ/(m³ K). In displacements as large as classical thermal motion's, the cubic forces are 13% of the harmonic ones. The strongest bonds set that figure, which says little of a loosely held atom. Over all the modes, most of which carry little heat, the phonons' widths are on average 6.0% of their frequencies, and would be 2.2% without four-phonon scattering. Four-phonon collisions make 32% of the scattering of those that carry the heat.", "Half of the heat is carried by phonons below 33 cm⁻¹, and nine tenths below 78, in a spectrum that reaches 3204 and whose widest gap runs from 1634 to 3184. Half is carried by free paths of over 26 nm, in modes that hold 0.55% of the heat capacity. Half is carried by phonons that are faster than 4.0 km/s, and half by those that live longer than 6.9 ps. These medians follow whichever modes still carry the heat, so more scattering can raise them. Those figures are of the mean over directions. In the worst one, half of the heat is carried by modes that hold 0.48% of the heat capacity, and the carriers' velocities have a median component that way of 1.2 km/s, and their lifetimes a median of 7.6 ps. In the best, those are 0.28%, 4.8 km/s and 7.2 ps.", "By frequency, in steps of 20 cm⁻¹ from zero, the shares of the heat are 13, 43, 25, 9, 2, 1 and 1%, with 5% above 140. By branch, counted from the lowest at each wavevector, the first 6 carry 23, 23, 43, 4, 1 and 1%, and the other 51 together 6%.", "These are the 8 modes with the largest shares of the heat on this mesh of 405 wavevectors, each with its number of equivalent wavevectors, its frequency, speed and lifetime, and their joint share: branch 3 at q = (0, 1/9, 0), ×2, 27 cm⁻¹, 7.4 km/s, 17 ps, 8.1%; branch 3 at q = (1/9, 0, 0), ×2, 24 cm⁻¹, 5.1 km/s, 20 ps, 4.8%; branch 2 at q = (0, 1/9, 1/5), ×2, 23 cm⁻¹, 5.5 km/s, 18 ps, 4.6%; branch 3 at q = (0, 0, 1/5), ×2, 46 cm⁻¹, 7.0 km/s, 8.0 ps, 4.2%; branch 3 at q = (1/9, 0, 1/5), ×2, 31 cm⁻¹, 6.7 km/s, 10 ps, 4.0%; branch 1 at q = (1/9, 1/9, 1/5), ×2, 7 cm⁻¹, 5.5 km/s, 10 ps, 2.6%; branch 3 at q = (1/9, 1/9, 0), ×2, 45 cm⁻¹, 6.6 km/s, 4.9 ps, 2.0%; branch 3 at q = (−1/9, 1/9, 1/5), ×2, 40 cm⁻¹, 6.2 km/s, 7.2 ps, 1.9%. The modes nearest Γ also stand for the longer waves that the mesh misses, so their shares, and those of the lowest frequencies, depend on the mesh. The four-phonon rates are sampled at random, so the lifetime and share of a mode that is scattered mostly that way can be far off.", "It would be 47% higher without four-phonon scattering, the same with one isotope of each element, and 1% lower by relaxation times, which treat every collision as resisting the flow. Tunnelling between modes gives 24% of it, or 0.57 W/(m K), which is left out of the shares of the heat above. Our own correction for the longest sound waves, which phono3py's mesh samples poorly, gives 13% of the conductivity. In grains of 100 nm, whose walls scatter every phonon, it is 1.87 W/(m K), or 79% as much. That includes 0.57 W/(m K) of tunnelling, which was calculated again with the walls' scattering added to the modes' widths. Of the heat in those grains, tunnelling aside, half is carried below 40 cm⁻¹ and nine tenths below 92, and the lowest three branches carry 84%. With tunnelling, the conductivity within such a grain is 1.79 W/(m K) along a, 2.08 along b and 2.33 along c. Tunnelling isn't calculated again for the mean values without four-phonon scattering and with one isotope of each element, but is held at 0.57 W/(m K).", "By the fitted force constants, the lowest optical mode at Γ is 76 cm⁻¹, with 77% of its kinetic energy on O (30% on O3 and 28% on O1) and 21% on C (12% on C3); and the lowest mode of the waves that double the cell, at q = (0, 0, 1/2), is 17 cm⁻¹, with 66% of its kinetic energy on U and 26% on O. Under 40 cm⁻¹ the fit can be off by tens of cm⁻¹, and can hide a weak instability. A mode can be low because its atoms are heavy, so these shares needn't show which atom is held most loosely.", "At 300 K its phonons are strongly damped. Heat then also shifts their frequencies, which is left out, and can change the value by a third or more. The widths and the four-phonon share may be too high, and the conductivity too low, since the crystal has stiff bonds, with phonons up to 3204 cm⁻¹, and where such bonds swing, as in a molecular ion, this method can overstate four-phonon scattering. Hydrogen's zero-point motion is large, and its effect on the force constants is left out. In our test, r²SCAN gave LiH 1.5 times its measured conductivity, and NaH 3 times a pressed pellet's.", "In its harmonic spectrum, by frozen waves, a mode at Γ or on the zone's boundary is too soft, beside the calculation's noise, to be sure of its frequency or that it's real."]}, "run_times": {"this_property": ["Drawing of randomly displaced supercells: 4 s on 4 vCPUs (AMD EPYC).", "r²SCAN+rVV10 single point, 142 runs: from 7 s (76 atoms, 4 k-points) to 17 s (95 atoms, 2×2×2 k-mesh) on 16 vCPUs (AMD EPYC), summing to 26 min.", "r²SCAN+rVV10 single point, 4 runs (57 atoms, 4 k-points): 17 to 18 s each on 4 vCPUs (AMD EPYC), summing to 69 s.", "r²SCAN DFPT permittivity and Born charges with their ground state (19 atoms, 80 k-points, 320-point k-mesh for the field's response in a reduced basis, 600-point k-mesh for the sum of the electric susceptibility): 3.7 min on 16 vCPUs (AMD EPYC).", "phono3py and FourPhonon, phonon Boltzmann transport with three-phonon scattering and randomly sampled four-phonon processes, after a fit of force constants to given forces (19 atoms, 405 three-phonon q-points): 26 min on 16 vCPUs (AMD EPYC).", "Together these used 15 vCPU-hours."]}}